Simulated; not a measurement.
{"formula": "CrMn2Pt9", "space_group": "P4/mmm", "property": "relaxed structure and formation energy", "method": {"name": "r²SCAN", "program": "our DFT code", "known_error": "On magnetic metals in our tests, it missed measured formation enthalpies by 0.08 eV per atom and volumes by 2% on average. Its competing phases and elements may have used any of our builds. Put on one zero, their energies agreed within 0.13 meV per atom in nine of ten, but about one magnetic run in fifty ended in another state."}, "notes": ["A learned potential took the relaxation's first steps, and DFT finished it. No distortion of lower symmetry was looked for, except any that an order of spins or orbitals brings, so the crystal may be unstable against one.", "The values with spin–orbit coupling rest on a further run, with no atom moved and the spins started along c. All the others leave it out. In our tests on six compounds, our DFT code and VASP differed by 0.01 eV per atom on average in the coupling's effect on the formation energy.", "The hull is built from a list of measured and predicted phases of these elements, in the same method. Most of those were relaxed by a learned potential and then loosely by DFT, which in a few left the potential's cell as it was.", "In our tests the cohesive energies of 22 transition metals missed by 0.4 eV per atom on average, and a compound carries its elements' errors in proportion.", "The states at the Fermi level are averaged over about 0.1 eV.", "A label such as Pt1 counts that element's sites, in the structure's order.", "The formation energy is relative to antiferromagnetic bcc Cr, antiferromagnetic δ-Mn (lower in r²SCAN than its usual form) and fcc Pt.", "Our list of phases has no other structure of this formula, so none was compared.", "r²SCAN puts the magnetic metals Cr, Fe and Co too low in energy beside many of their compounds, so one that has been made can seem unstable, most of all where that element is among its competing phases. In our tests, the formation energies of CoSb, Co₂P, Zr₂Co, HfCo₂, FeGe, FeSi and Cr₃Si lay about 0.1 to 0.2 eV per atom above measured ones, but those of Pt's alloys with Cr or Fe (CrPt₃, FePt, FePt₃ and Fe₃Pt) lay about as far below.", "r²SCAN can give a metal moments that are too large, or that the real one lacks, and can choose the wrong order."], "caution": "Some of these results are doubtful; see the notes after them.", "values": {"formation_energy_eV_per_atom": -0.451, "energy_above_hull_meV_per_atom": 3, "cohesive_energy_eV_per_atom": 5.54, "band_gap_eV": 0.0, "states_at_fermi_level_per_eV_per_atom": 0.93, "unenhanced_sommerfeld_coefficient_mJ_per_K2_per_mol_of_atoms": 2.2, "density_g_per_cm3": 17.84, "volume_Å3_per_atom": 14.88, "magnetic_order": "antiferromagnetic", "kind_of_order_is_decided_in_this_method": false, "net_moment_μB_per_formula_unit": 0.0, "formation_energy_with_spin_orbit_eV_per_atom": -0.432, "band_gap_with_spin_orbit_eV": 0.0, "states_at_fermi_level_with_spin_orbit_per_eV_per_atom": 0.97, "dimensions_of_bonding": 3, "is_polar": false, "nearest_neighbours_Å": {"Cr–Pt": 2.74, "Pt–Pt": 2.74, "Mn–Pt": 2.76}, "neighbours": {"Cr": "12 Pt (8 at 2.74 and 4 at 2.76 Å) [cuboctahedron]", "Mn": "12 Pt (8 at 2.76 and 4 at 2.78 Å) [cuboctahedron]", "Pt1": "8 Pt at 2.74 Å and 4 Cr at 2.76 Å [cuboctahedron]", "Pt2": "8 Pt at 2.76 Å and 4 Mn at 2.76 Å [cuboctahedron]", "Pt3": "4 Mn at 2.76 Å and 8 Pt (4 at 2.76 and 4 at 2.77 Å) [cuboctahedron]", "Pt4": "2 Cr at 2.74 Å, 8 Pt (2 at 2.74, 4 at 2.76 and 2 at 2.77 Å) and 2 Mn at 2.78 Å [cuboctahedron]"}, "shortest_distances_of_other_pairs_Å": {"Cr–Mn": 3.9, "Cr–Cr": 3.9, "Mn–Mn": 3.9}, "lowest_mixture_of_other_formulas": [{"formula": "MnPt3", "space_group": "Pm-3m", "share_of_atoms": 0.667, "formation_energy_eV_per_atom": -0.515, "structure_is_from": "the Materials Project"}, {"formula": "CrPt3", "space_group": "Pm-3m", "share_of_atoms": 0.333, "formation_energy_eV_per_atom": -0.334, "structure_is_from": "the Materials Project"}], "energy_above_that_mixture_meV_per_atom": 3}, "structure": {"cell": {"a": 3.904, "c": 11.712}, "sites": [["Cr", "1a", 0, 0, 0], ["Mn", "2g", 0, 0, 0.3332], ["Pt", "1c", 0.5, 0.5, 0], ["Pt", "2e", 0, 0.5, 0.5], ["Pt", "2h", 0.5, 0.5, 0.3328], ["Pt", "4i", 0, 0.5, 0.1647]], "relaxed_in": "r²SCAN", "before_relaxation": {"source": "a calculated one from the Alexandria database", "space_group": "P4/mmm", "cell": {"a": 3.929, "c": 11.766}, "sites": [["Cr", "1a", 0, 0, 0], ["Mn", "2g", 0, 0, 0.3333], ["Pt", "1c", 0.5, 0.5, 0], ["Pt", "2e", 0, 0.5, 0.5], ["Pt", "2h", 0.5, 0.5, 0.3329], ["Pt", "4i", 0, 0.5, 0.1649]]}}, "notes_on_the_results": {"notes": ["The relaxed crystal is itself among the listed phases, one from Alexandria.", "The magnetic order is undecided, since the lowest states are too close to rank with confidence."]}, "run_times": {"relaxation_and_ground_state": ["The learned potential PET-OMat, first guess at the structure, which DFT may not use (12 atoms): 7 s on 4 vCPUs (AMD EPYC).", "Our DFT code, r²SCAN single point, 4 runs (12 atoms, spin-polarised): from 17 s (50 k-points) to 39 s (256 k-points, light settings) on 4 vCPUs (AMD EPYC), summing to 1.9 min.", "Our DFT code, r²SCAN single point, 14 runs (spin-polarised): from 12 s (24 atoms, 128 k-points, light settings) to 81 s (48 atoms, 64 k-points, light settings) on 16 vCPUs (AMD EPYC), summing to 6.0 min.", "Our DFT code, r²SCAN relaxation, 2 runs (12 atoms, spin-polarised, 4 steps): 13 s (200 k-points) and 38 s (648 k-points) on 16 vCPUs (AMD EPYC).", "Our DFT code, r²SCAN single point with band energies (24 atoms, 324 k-points, bands at 77 k-points, spin-polarised): 57 s on 16 vCPUs (AMD EPYC).", "Our DFT code, r²SCAN single point with density of states (24 atoms, 98 k-points, 784-point k-mesh for the density of states, spin-polarised): 49 s on 16 vCPUs (AMD EPYC).", "Our DFT code, r²SCAN+SOC single point with density of states (24 atoms, 98 k-points, 784-point k-mesh for the density of states): 2.9 min on 16 vCPUs (AMD EPYC).", "Together these used 3.2 vCPU-hours."]}}